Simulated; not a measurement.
{"formula": "Tl2ReBr2Cl4", "space_group": "I4/mmm", "property": "relaxed structure and formation energy", "method": {"name": "r²SCAN+rVV10", "program": "our DFT code"}, "notes": ["The values with spin–orbit coupling rest on a further run, with no atom moved and the spins started along c. All the others leave it out. In our tests on six compounds, our DFT code and VASP differed by 0.01 eV per atom on average in the coupling's effect on the formation energy.", "The hull is built from a list of measured and predicted phases of these elements, in the same method. Most of those were relaxed by a learned potential and then loosely by DFT, which in a few left the potential's cell as it was.", "In our tests the cohesive energies of 22 transition metals missed by 0.4 eV per atom on average, and a compound carries its elements' errors in proportion.", "Without spin–orbit coupling, which lowers free atoms of Tl, Pb, Bi and Po, the cohesive energy is too high.", "The formation energy is relative to hcp Tl, hcp Re, solid Br₂ and Cl₂ molecules.", "Our list of phases has no other structure of this formula, so none was compared.", "Its gap is called direct or indirect in the zone of the magnetic cell, which is twice as large as the crystal's primitive cell and folds its bands.", "Without a U, the gap in r²SCAN+rVV10 of a compound with moments on an open d shell can be several times too narrow.", "With spin–orbit coupling a gap in r²SCAN+rVV10 is usually too narrow, so it needn't be nearer the real one than the gap without.", "The magnetic orders were compared without spin–orbit coupling, which is strong on Re, and can change which is lowest.", "r²SCAN+rVV10 can choose the wrong magnetic order, or give one to a crystal that really has none."], "values": {"formation_energy_eV_per_atom": -1.013, "energy_above_hull_meV_per_atom": 1, "cohesive_energy_eV_per_atom": 3.34, "band_gap_eV": 1.64, "gap_is_direct": false, "least_direct_gap_eV": 1.92, "density_g_per_cm3": 6.11, "volume_Å3_per_atom": 27.06, "magnetic_order": "antiferromagnetic", "kind_of_order_is_decided_in_this_method": true, "net_moment_μB_per_formula_unit": 0.0, "formation_energy_with_spin_orbit_eV_per_atom": -0.962, "band_gap_with_spin_orbit_eV": 1.51, "dimensions_of_bonding": 3, "is_polar": false, "nearest_neighbours_Å": {"Re–Cl": 2.35, "Re–Br": 2.51, "Tl–Br": 3.48}, "neighbours": {"Tl": "4 Br at 3.48 Å [TlBr₄ square]", "Re": "4 Cl at 2.35 Å and 2 Br at 2.51 Å [ReCl₄Br₂ octahedron]", "Br": "1 Re at 2.51 Å and 4 Tl at 3.48 Å", "Cl": "1 Re at 2.35 Å"}, "shortest_distances_of_other_pairs_Å": {"Tl–Cl": 3.52}, "lowest_mixture_of_other_formulas": [{"formula": "Tl2ReCl6", "space_group": "Fm-3m", "share_of_atoms": 0.667, "formation_energy_eV_per_atom": -1.159, "structure_is_from": "Alexandria"}, {"formula": "Tl2ReBr6", "space_group": "Fm-3m", "share_of_atoms": 0.333, "formation_energy_eV_per_atom": -0.724, "structure_is_from": "our own calculations"}], "energy_above_that_mixture_meV_per_atom": 1}, "structure": {"cell": {"a": 6.962, "c": 10.051}, "sites": [["Tl", "4d", 0, 0.5, 0.25], ["Re", "2a", 0, 0, 0], ["Br", "4e", 0, 0, 0.2498], ["Cl", "8h", 0.2391, 0.2391, 0]], "relaxed_in": "r²SCAN+rVV10", "before_relaxation": {"source": "a calculated one from the Alexandria database", "space_group": "C2/m", "cell": {"a": 12.698, "b": 7.161, "c": 7.25, "beta": 124.02}, "sites": [["Tl", "4i", 0.2516, 0, 0.7755], ["Re", "2a", 0, 0, 0], ["Br", "4i", 0.2386, 0, 0.2872], ["Cl", "8j", 0.0255, 0.2338, 0.7961]]}}, "notes_on_the_results": {"notes": ["DFT reaches this structure both by itself and after a learned potential has taken the relaxation's first steps. No distortion of lower symmetry was looked for, except any that an order of spins or orbitals brings, so the crystal may be unstable against one.", "The crystal's relaxation began in space group C2/m with 9 atoms in the primitive cell, and ended within 0.03 Å of the higher symmetry of space group I4/mmm.", "Through its 4 Br, Tl shares edges with 4 Tl, and corners with 4 Tl (Tl–Br–Tl 180°) and 4 Re. Through its 2 Br and 4 Cl, Re shares corners with 8 Tl."], "on_the_method": {"known_error": "On compounds with a large volume per atom in our tests, it missed measured formation enthalpies by 0.06 eV per atom and volumes by 1.7% on average. Its competing phases and elements may have used any of our builds. Put on one zero, their energies agreed within 0.13 meV per atom in nine of ten, but about one magnetic run in fifty ended in another state."}}, "run_times": {"relaxation_and_ground_state": ["The learned potential PET-MAD, first guess at the structure, which DFT may not use (9 atoms): 12 s on 4 vCPUs (Intel Xeon).", "Our DFT code, r²SCAN+rVV10 single point, 6 runs (9 atoms, 48 k-points): from 11 s (light settings) to 21 s (spin-polarised) on 4 vCPUs (Intel Xeon), summing to 92 s.", "Our DFT code, r²SCAN+rVV10 single point, 6 runs (18 atoms, 24 k-points, spin-polarised, light settings): 4 to 12 s each on 16 vCPUs, summing to 44 s.", "Our DFT code, r²SCAN+rVV10 relaxation, 6 runs (spin-polarised): from 6 s (9 atoms, 3×3×3 k-mesh, 5 steps) to 49 s (18 atoms, 90 k-points, 2 steps) on 16 vCPUs, summing to 1.9 min.", "Our DFT code, r²SCAN+rVV10 single point with band energies, 3 runs (18 atoms, spin-polarised): from 15 s (90 k-points, bands at 66 k-points) to 45 s (90 k-points, bands at 65 k-points) on 16 vCPUs, summing to 78 s.", "Our DFT code, r²SCAN+rVV10+SOC single point with band energies, 2 runs (18 atoms, 18 k-points): 18 s (with a search for the band edges over many further k-points) and 63 s (bands at 13 k-points) on 16 vCPUs.", "Together these used 92 vCPU-minutes."]}}